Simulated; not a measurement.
{"formula": "CrAsSe", "space_group": "P2_13", "property": "magnetocrystalline anisotropy and orbital moments", "method": {"name": "r²SCAN with spin–orbit coupling, by second variation with a local stand-in for r²SCAN's exchange–correlation kernel in the spins' response", "program": "dft", "known_error": "We haven't tested its orbital moments against measurements."}, "notes": ["The crystal and its order are cubic, so to second order in the coupling no direction is favoured. The fourth-order constant that is left isn't calculated.", "Orbital moments are means over a site's atoms, within atomic spheres, in second variation, and positive where parallel to the atom's spin.", "The finest k-mesh has 54 points, with 131 empty bands and a smearing of 0.05 eV.", "The remaining notes are on the crystal's structure and ground state.", "r²SCAN can choose the wrong magnetic order, or give one to a crystal that really has none."], "caution": "The crystal's structure or ground state is in some doubt; see the notes after the results.", "values": {"anisotropy_constant_MJ_per_m3": null, "spin_magnetisation_T": 0.61, "orbital_moments_μB": {"spins along a": {"Cr": -0.014}}}, "structure": {"cell": {"a": 6.126}, "sites": [["Cr", "4a", 0.0024, 0.0024, 0.0024], ["As", "4a", 0.6161, 0.6161, 0.6161], ["Se", "4a", 0.3875, 0.3875, 0.3875]], "relaxed_in": "r²SCAN", "starting_structure": "a calculated one from the Alexandria database"}, "ground_state": {"method": "r²SCAN", "program": "dft", "energy_above_hull_meV_per_atom": 39, "magnetic_order": "ferromagnetic"}, "notes_on_the_results": {"notes": ["Spin–orbit coupling is added to the collinear state by second variation. In r²SCAN the spin moments within atomic spheres are Cr 2.94, As −0.14, Se −0.06 μB. Without spin–orbit coupling, and on a rough k-mesh, the gap is about 1.2 eV.", "The remaining notes are on the crystal's structure and ground state.", "Without a U, the gap in r²SCAN of a compound with moments on an open d shell can be several times too narrow."]}, "run_times": {"this_property": ["r²SCAN single point with force-theorem magnetic anisotropy (12 atoms, 54 k-points, spin-polarised): 77 s on 4 vCPUs (AMD EPYC)."]}}